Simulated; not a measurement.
{"material": "amorphous In₈₇Hf₁₃ oxide", "family": "amorphous oxide semiconductors", "design": {"base": "In", "second": "Hf", "second_percent": 13, "third": null, "third_percent": 0, "fourth": null, "fourth_percent": 0}, "nominal_atomic_percent": {"Hf": 5.07, "In": 33.92, "O": 61.01}, "method": "The learned potential PET-MAD-S 1.6 cooled 6 melts of about 100 atoms (starting temperature 3200 to 3500 K) at 70 to 230 K/ps, with its pressure corrected to DFT's, to 45% of their starting temperature, and then to 300 K in a few ps. r²SCAN+rVV10 then relaxed each glass's atoms and volume at 0 K. Springs kept the hot anions from pairing. So fast a quench leaves more disorder than a real glass has, and the composition may really crystallise or unmix. VASP then calculated the cells in r²SCAN+rVV10 at one k-point, without spin. A cell counts as relaxed if no force is over 0.15 eV/Å. A learned potential proposes how the ions follow a strain or a field, and directions in which it slides are pinned. That can leave one cell's modulus a fifth too high. The moduli are Voigt's averages, an upper bound. Neighbours are counted within 1.32 times the cation's usual distance to its three nearest anions, and their means are over the cations. The mean bond length averages each kind of bond's median. The formation energy is from the elements' crystals and molecules, whose runs had their own cutoff and k-meshes, with no correction. The electrons' responses are plain r²SCAN's. ε∞ is from our DFT code, by perturbation theory on a 3×3×3 mesh, with the cells as VASP had relaxed them. The ions' part of κ is VASP's, with Born charges from a finite field at one k-point. The spectrum is VASP's, of independent electrons on a 3×3×3 mesh, with the empty bands raised by HSE06's shift. Tauc's line is fitted where α is 30,000 to 200,000 per cm, and no gap is given where it ends well below the cells' lowest transitions. The index is at 633 nm, from our DFT code's ε∞, with that spectrum's dispersion.", "check_against_measurements": {"summary": "Against measurements on dense films and bulk glasses of oxides and oxynitrides, this method's mean error, and its root-mean-square error in a change, were: density 1% low and 5% (45 cases); Young's modulus 18% low and 21% (29 cases); index 1% high and 3% (34 cases); dielectric constant κ 3% low and 37% (76 cases); Tauc gap 13% low and 23% (31 cases, and 1 with no value). Over amorphous materials of all sorts, they were 1% high and 2% for 50 bond lengths, and 1% high and 13% for 53 coordination numbers. No formation energy or thermal conductivity was compared. Those cases had ε∞ from VASP's finite field at one k-point, so the index and κ with our DFT code's ε∞ haven't been compared with measurements.", "properties": {"density": {"bar": "met", "least_change_taken_as_resolved": "12%"}, "Young's modulus": {"bar": "missed, with an error in a change of 21% (23% among films), against a bar of 11% and 64% for predicting no change", "least_change_taken_as_resolved": "26%"}, "refractive index": {"bar": "missed, with an error in a change of 4.1% among films, against a bar of 3.5% and 19% for predicting no change", "least_change_taken_as_resolved": "7%"}, "dielectric constant κ": {"bar": "missed, with an error in a change of 37% (45% among films), against a bar of 15% and 90% for predicting no change", "least_change_taken_as_resolved": "57%"}, "mean bond length": {"bar": "missed, with an error in a change of 2.7% among films, against a bar of 2% and 22% for predicting no change", "least_change_taken_as_resolved": "4%"}, "mean coordination number": {"bar": "missed, with an error in a change of 13% (15% among films), against a bar of 10% and 69% for predicting no change", "least_change_taken_as_resolved": "17%"}}}, "density_g_per_cm3": {"mean": 7.287, "standard_error": 0.044, "cells": 6}, "youngs_modulus_gpa": {"mean": 121.586, "standard_error": 4.128, "cells": 6}, "refractive_index": {"mean": 2.165, "standard_error": 0.007, "cells": 4}, "static_dielectric_constant": {"mean": 17.167, "standard_error": 0.417, "cells": 4}, "mean_coordination": {"mean": 5.791, "standard_error": 0.023, "cells": 6}, "mean_bond_length_angstrom": {"mean": 2.156, "standard_error": 0.004, "cells": 6}, "formation_energy_ev_per_atom": {"mean": -2.071, "standard_error": 0.004, "cells": 6}, "reuss_lower_bound_on_youngs_modulus_gpa": 112.848, "neighbours": {"Hf": {"O": {"number": 6.3, "median_distance_angstrom": 2.106}}, "In": {"O": {"number": 5.716, "median_distance_angstrom": 2.164}}, "O": {"Hf": {"number": 0.516, "median_distance_angstrom": 2.106}, "In": {"number": 3.186, "median_distance_angstrom": 2.164}}}, "notes_on_the_results": {"remarks": ["2 of the 6 melts showed Bragg peaks at first, and ended amorphous only when cooled again, faster.", "HSE06's highest filled and lowest empty levels at Γ, which may be a defect's, lie 2.56, 2.49, 2.44, 2.54 eV apart in the cells. It puts the six levels on each side of the gap 1.06 eV further apart, on average, than r²SCAN does.", "No Tauc gap is given, since the fitted line ends below the cells' lowest transitions.", "The cells' own indices are 2.169, 2.148, 2.161, 2.183, and those cells' mean density is 7.295 g/cm³."]}, "run_times": ["r²SCAN response to a field in our DFT code, 4 runs (100 atoms): 32 to 35 s each on one H100."]}